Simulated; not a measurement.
{"formula": "Y2ScZr3N6", "space_group": "C2/m", "property": "electric field gradients and quadrupole couplings", "method": {"name": "r²SCAN", "program": "dft", "known_error": "In our tests on 74 crystals, 83 quadrupole couplings of various elements lay typically 10% from the measured ones, and within 25% four times in five, though small ones can be far off."}, "notes": ["The gradients are for atoms at rest. Vzz is the tensor's principal value of largest size. A coupling is the size of eQVzz/h, for the isotope's tabulated quadrupole moment Q (Stone, IAEA, INDC(NDS)-0833, 2021). A site's number counts its element's sites in the structure's order."], "caution": "Some of these results are doubtful; see the notes after them.", "values": {"sites": {"Y": {"Vzz_1e21_V_per_m2": -1.35, "asymmetry": 0.01}, "Sc": {"Vzz_1e21_V_per_m2": -0.48, "asymmetry": 0.34, "Vzz_axis": "at 48° to its shortest bond (to N)", "isotope": "45Sc", "quadrupole_coupling_size_MHz": 2.53, "highest_NQR_line_MHz": 0.536}, "Zr1": {"Vzz_1e21_V_per_m2": 4.64, "asymmetry": 0.19, "isotope": "91Zr", "quadrupole_coupling_size_MHz": 19.7, "highest_NQR_line_MHz": 5.88}, "Zr2": {"Vzz_1e21_V_per_m2": -2.49, "asymmetry": 0.42, "isotope": "91Zr", "quadrupole_coupling_size_MHz": 10.6, "highest_NQR_line_MHz": 3.07}, "N1": {"Vzz_1e21_V_per_m2": 0.93, "asymmetry": 0.48, "isotope": "14N", "quadrupole_coupling_size_MHz": 0.458, "highest_NQR_line_MHz": 0.399}, "N2": {"Vzz_1e21_V_per_m2": 0.97, "asymmetry": 0.29, "isotope": "14N", "quadrupole_coupling_size_MHz": 0.477, "highest_NQR_line_MHz": 0.393}}}, "structure": {"cell": {"a": 5.701, "b": 9.876, "c": 5.736, "beta": 109.35}, "sites": [["Y", "4g", 0, 0.3332, 0], ["Sc", "2a", 0, 0, 0], ["Zr", "2d", 0, 0.5, 0.5], ["Zr", "4h", 0, 0.1647, 0.5], ["N", "4i", 0.2374, 0, 0.737], ["N", "8j", 0.2498, 0.1623, 0.2628]], "relaxed_in": "r²SCAN", "starting_structure": "a calculated one from the Alexandria database"}, "ground_state": {"method": "r²SCAN", "program": "dft", "energy_above_hull_meV_per_atom": 21, "magnetic_order": "none"}, "notes_on_the_results": {"notes": ["At Y, Zr1, Zr2, N1 and N2, a coarser mesh of k-points may change the gradient by up to a quarter, or by 0.04 × 10²¹ V/m² where it is small."]}, "run_times": {"this_property": ["r²SCAN single point with electric field gradients, 2 runs (12 atoms): 10 s (576 k-points) and 19 s (11×11×11 k-mesh) on 16 vCPUs (AMD EPYC)."]}}